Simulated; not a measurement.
{"formula": "TaFeRuGa", "space_group": "F-43m", "property": "piezoelectric response", "method": {"name": "r²SCAN, from the Berry phases and stresses of strained cells, the Born charges and the vibrations at Γ, at 0 K", "program": "dft", "known_error": "In our tests of r²SCAN on three crystals like wurtzite, d₃₃ was 2 to 20% from the measured one, and a soft crystal's coefficients, or those whose electrons' and atoms' parts largely cancel, can be much further off."}, "notes": ["The coefficients are the independent ones of one domain, in Voigt's notation, with x along a and y in the plane of a and b. e is for a held strain, and d for a free crystal. Both change sign in the inverted crystal.", "The values leave out spin–orbit coupling.", "The remaining notes are on the crystal's structure and ground state.", "r²SCAN puts the magnetic metals Cr, Fe and Co too low in energy beside many of their compounds, so one that has been made can seem unstable, most of all where that element is among its competing phases.", "In an intermetallic compound, boride, carbide or silicide of a transition metal, the gap in r²SCAN can be too wide as well as too narrow."], "values": {"largest_longitudinal_e_C_per_m2": 0.36, "largest_longitudinal_d_pC_per_N": 1.3, "largest_shear_d_pC_per_N": 2.2, "size_of_hydrostatic_d_pC_per_N": 0.0, "largest_longitudinal_g_mV_m_per_N": 2.6, "largest_thickness_coupling_k2_percent": 0.1, "largest_shear_thickness_coupling_k2_percent": 0.1, "largest_clamped_film_e31f_C_per_m2": 0.33, "largest_harvesting_figure_GPa": 0.23, "e_C_per_m2": {"e14": -0.31}, "d_pC_per_N": {"d14": -2.2}, "elastic_constants_GPa": {"C11": 414, "C12": 169, "C44": 141}}, "structure": {"cell": {"a": 6.025}, "sites": [["Ta", "4a", 0, 0, 0], ["Fe", "4c", 0.25, 0.25, 0.25], ["Ru", "4d", 0.75, 0.75, 0.75], ["Ga", "4b", 0.5, 0.5, 0.5]], "relaxed_in": "r²SCAN", "starting_structure": "a calculated one from the Open Quantum Materials Database"}, "ground_state": {"method": "r²SCAN", "program": "dft", "energy_above_hull_meV_per_atom": 66, "magnetic_order": "none"}, "notes_on_the_results": {"notes": ["The longitudinal e is largest in size along [111], at −0.36 C/m². Of that, +0.02 comes from the electrons with the atoms held, and −0.38 from the atoms' shifts, to which the vibration at 181 cm⁻¹ (53% Ta and 30% Ga, by kinetic energy) gives −0.88.", "A plate's most nearly longitudinal thickness vibration has a coupling k² of up to 0.1%, with the plate's normal along [111]. Along it, the static permittivity with the cell held is 55.3, and the stiffness against stretching is 439 GPa. A shear thickness vibration's k² is up to 0.1%, with the normal along [110]. Its motion is along (x, y, z) = (0.00, 0.00, 1.00), with an e of 0.31 C/m² in size and a stiffness at zero field of 141 GPa. The static permittivity along that normal is 55.3.", "In a film that its substrate holds in the plane, the transverse coefficient e₃₁,f, which is the charge on its faces for a stretch in the plane, is up to 0.33 C/m² in size, with the film's normal along (x, y, z) = (0.45, 0.45, 0.77). With that normal, e₃₁,f is +0.33 C/m² for a stretch along (x, y, z) = (0.71, −0.71, 0.00), against +0.15 for one across that. Of the +0.33, −0.02 comes from the electrons with the atoms held, and +0.35 from the atoms' shifts, to which the vibration at 181 cm⁻¹ (53% Ta and 30% Ga, by kinetic energy) gives +0.82. The harvesting figure e₃₁,f²/ε is up to 0.23 GPa, with the normal along (x, y, z) = (0.45, 0.45, 0.77), where the film's relative permittivity is 55.4.", "In size, the largest longitudinal d is 1.3 pC/N, along [111]. The largest voltage coefficient g of a plate with electrodes on its faces, which is d over the free crystal's permittivity, both along its normal, is 2.6 mV m/N, along [111]. The largest shear coefficient of any cut is 2.2 pC/N in size, with the field along [001], and the shear in the plane normal to the field. The crystal isn't polar, so an equal pressure on all sides gives no polarisation."]}, "run_times": {"this_property": ["r²SCAN DFPT Γ-point phonons, permittivity and Born charges with their ground state (4 atoms, 9×9×9 k-mesh, 14×14×14 k-mesh for the density and further k-points of its own for the field's response): 51 s on 4 vCPUs (AMD EPYC).", "r²SCAN single point with Berry-phase polarisation, 3 runs (4 atoms, 11×11×11 k-mesh): 8 to 15 s each on 4 vCPUs (AMD EPYC), summing to 38 s.", "Together these used 5.9 vCPU-minutes."]}}